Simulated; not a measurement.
{"formula": "ScHfNi2Ga4", "space_group": "Amm2", "property": "Bader charges", "method": {"name": "r²SCAN, with Bader's analysis of the density", "program": "our DFT code", "known_error": "In our tests on over 100 crystals, our DFT code's and VASP's mean charges of an element differed by 0.01 e in the median, and by about 0.3 e at most, in perchlorates, where our DFT code's match a calculation with all the electrons."}, "notes": ["Sites are numbered by element in the order of the structure's list, and are given only where an element's atoms differ by 0.05 e or more.", "A Bader charge is not an oxidation state: in a salt it's usually smaller, and in an alloy it also counts how the atoms share the space.", "Our own script averages the atoms' charges, and gives any maximum of the density on a bond between two like atoms of a non-metal or metalloid to those atoms.", "Electrons between the atoms, as in an electride, count as an atom's unless the density has a maximum there.", "The values leave out spin–orbit coupling."], "values": {"mean_charges_e": {"Sc": 1.55, "Hf": 1.54, "Ni": -0.9, "Ga": -0.32}, "charges_of_unlike_sites_e": {"Ni1": -0.86, "Ni2": -0.94, "Ga1": -0.35, "Ga2": -0.3}, "mean_basin_volumes_Å3": {"Sc": 11.0, "Hf": 14.7, "Ni": 15.1, "Ga": 16.2}}, "structure": {"cell": {"a": 6.32, "b": 4.033, "c": 9.469}, "sites": [["Sc", "2a", 0, 0, 0], ["Hf", "2b", 0.5, 0, 0.1517], ["Ni", "2a", 0, 0, 0.2808], ["Ni", "2b", 0.5, 0, 0.8706], ["Ga", "4c", 0.201, 0, 0.7109], ["Ga", "4c", 0.2994, 0, 0.4401]], "relaxed_in": "r²SCAN", "starting_structure": "a calculated one from the Open Quantum Materials Database"}, "ground_state": {"method": "r²SCAN", "program": "our DFT code", "energy_above_hull_meV_per_atom": 0, "magnetic_order": "none"}, "run_times": {"this_property": ["Our DFT code, r²SCAN single point with Bader charges (8 atoms, 800 k-points): 82 s on 4 vCPUs (AMD EPYC)."]}}